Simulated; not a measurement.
{"what": "Modifying a surface, as before an etch: added I, on bare Al(111)", "coverage": "3 I atoms in the cell, which is 3.6 per nm², or 1/4 for each (1×1) cell of the unreconstructed face", "series": "The coverage changes, through 1, 3, 4, 6 and 9 in the cell.", "method": "Plane-wave PAW DFT in our DFT code, with a smooth cutoff centred on 570 eV, a shifted 4×4 mesh, a dipole correction, and Gaussian smearing of 0.2 eV, extrapolated to zero. Slabs and gases were relaxed in r²SCAN+rVV10. RPBE and rev-vdW-DF2 are single points on the r²SCAN+rVV10 structures and lattice, and of those only rev-vdW-DF2 has dispersion. The cell keeps the untreated lattice, so a modified layer can be strained. Energies have no zero-point, thermal or spin–orbit terms, and none is a barrier. Each slab's energy had a search for lower electronic states, spin-polarised ones included. Each gas is the lowest of a few shapes, in each functional's own lowest spin, which needn't be the measured ground state.", "starting_surface": "Al₆₀, over 82.7 Å². The slab was cut from the bulk crystal, with 5 atomic layers. The lowest 2 are held at the bulk's places.", "search": "Basin hopping with short anneals, on the learned potentials PET-MAD-XS and PET-MAD-S (1.6), which have no spin, tried 7,543 structures, with the added atoms on the surface, in its bonds and beneath it. The lowest structures with other added elements were also tried here, first on a learned potential. The surface's own atoms could move, but none was added or lost. A structure didn't count if a molecule had come off, if two like added atoms had bonded, if one lay among the held atoms, or if it stood over 6 Å above the starting top. DFT calculated 16 of them and relaxed 6, with PET-MAD-S choosing the optimiser's steps. DFT ranked them without spin, apart from the few that had a search for lower states. The lowest in this cell needn't be the real surface's form, nor one that it can reach.", "known_errors": "This kind's check against measurements passed for structures, and missed for energies and levels. In r²SCAN+rVV10, 25 bond lengths of adatoms on metals, Si and Ge were off by a mean 1.3% (0.03 Å), and the commonest site was right in all 30 layers, though for I on Ni(100) the lowest structure was a rebuilt one, and not the measured overlayer. It overbound H, O, Cl and I on metals by a mean 12% of the bond to the free atom (0.41 eV in 14 cases, against a mark of 8%), and by 28% in the four with a halogen. On those 14, rev-vdW-DF2 erred by 12% and RPBE by 5%. They take the lowest calculated coverage, which can be below the measured one. In r²SCAN+rVV10, eight changes of a work function, ionisation energy or electron affinity were off by a mean 38% (0.51 eV, against a mark of 25%), and 11 of 12 measured signs were right. The largest error was 87% (2.6 eV), for O on diamond, where the search found a rebuilt layer that the real surface needn't have. Against nine measured enthalpies of reactions among main-group gases, the bare electronic energies were off by a mean 2% (0.16 eV) in r²SCAN+rVV10, 8% in RPBE, 5% in rev-vdW-DF2 and 2% in HSE06. Against four of tungsten's fluorides, which also lack spin–orbit coupling, r²SCAN+rVV10 overbound by a mean 7% (0.9 eV). Removal energies haven't been checked against measurements, and aren't etch rates. They can jump by several eV between coverages, with how well the hole heals. Of about 1,600 whose remaining atoms another calculation also reached, a fifth were over 10% lower with the rest in its lowest known form. RPBE's removal energies can be far below the others'. In one test each on Si, TiN and HfO₂, relaxing the slabs in RPBE at its own volume raised them by 1, 5 and 19% (up to 0.65 eV), which closed under a fifth of that difference. A second search, twice as hard and from another seed, ended over 0.05 eV a cell above or below the first in 3 of 78 plain overlayers, and in 33 of 76 rebuilt layers. Those 33 differed by a median 3% of the mean reaction energy (0.04 eV), and four by over 10%. On the same structures and one k-point, VASP differed from our DFT code by a mean 0.7% in both 173 reaction energies (0.01 eV) and 100 removal energies (0.03 eV).", "lowest_structure_in_r²SCAN+rVV10": "The added atoms lie on the surface, and break none of its back bonds.", "reaction_energies_eV (negative is downhill)": [{"reaction": "1/2 I₂(g) → I(surface)", "mean_from_the_starting_surface": {"r²SCAN+rVV10": -1.47, "RPBE": -1.02, "rev-vdW-DF2": -1.4}, "methods_on_its_sign": "they agree", "mean_from_1_to_3_in_the_cell": {"r²SCAN+rVV10": -1.48, "RPBE": -1.01, "rev-vdW-DF2": -1.41}}, {"reaction": "I(g) → I(surface)", "mean_from_the_starting_surface": {"r²SCAN+rVV10": -2.52, "RPBE": -2.01, "rev-vdW-DF2": -2.52}, "methods_on_its_sign": "they agree"}, {"reaction": "HI(g) → I(surface) + 1/2 H₂(g)", "mean_from_the_starting_surface": {"r²SCAN+rVV10": -1.43, "RPBE": -0.98, "rev-vdW-DF2": -1.39}, "methods_on_its_sign": "they agree"}], "taking_off_an_atom": {"about": "The energy to take one atom of the surface into the gas, alone or with ligands from within 5 Å. PET-MAD-S ranked up to 12 unlike atoms that have enough within that reach, mostly with only their own and the nearest others, and DFT relaxed what the easiest of those left behind. That had no further search, so each value is an upper bound on its reaction's energy in this cell. A lone atom was taken from a modified site. Bonds and moves are net changes, since a like atom can drop into the hole. Only these products were tried.", "from_this_surface": [{"leaves_as": "Al(g)", "its_unpaired_electrons_in_r²SCAN+rVV10": 1, "energy_eV": {"r²SCAN+rVV10": 4.06, "RPBE": 3.44, "rev-vdW-DF2": 3.56}, "methods_on_the_sign": "they agree", "bonds_cut": {"Al–Al": 9, "Al–I": 1}, "net_bonds_gained_by_the_rest": {"Al–I": 1}, "atoms_tried": 1, "largest_move_of_the_rest_Å": 1.26}, {"leaves_as": "AlI(g)", "its_unpaired_electrons_in_r²SCAN+rVV10": 0, "energy_eV": {"r²SCAN+rVV10": 2.93, "RPBE": 1.9, "rev-vdW-DF2": 2.35}, "methods_on_the_sign": "they agree", "bonds_cut": {"Al–Al": 9, "Al–I": 2}, "its_ligands": "It had none of its 1 ligand, and took 1 from other atoms.", "atoms_tried": 6, "largest_move_of_the_rest_Å": 1.24}, {"leaves_as": "AlI₃(g)", "its_unpaired_electrons_in_r²SCAN+rVV10": 0, "energy_eV": {"r²SCAN+rVV10": 2.09, "RPBE": 0.84, "rev-vdW-DF2": 1.95}, "methods_on_the_sign": "they agree", "bonds_cut": {"Al–Al": 9, "Al–I": 6}, "its_ligands": "It had none of its 3 ligands, and took 3 from other atoms.", "atoms_tried": 4, "largest_move_of_the_rest_Å": 0.12}], "from_the_starting_surface": [{"leaves_as": "Al(g)", "its_unpaired_electrons_in_r²SCAN+rVV10": 1, "energy_eV": {"r²SCAN+rVV10": 4.39, "RPBE": 3.73, "rev-vdW-DF2": 3.83}, "methods_on_the_sign": "they agree", "bonds_cut": {"Al–Al": 9}, "atoms_tried": 1, "largest_move_of_the_rest_Å": 0.04}]}, "the_modified_layer": {"about": "All in r²SCAN+rVV10, as means over each group. For the surface's own atoms, two numbers are the values before and after the modification. Bonds are judged by distance. A back bond joins two of the starting surface's atoms, other than H and terminal groups, and counts as broken once it's 25% longer or another atom has gone into it. ICOHP (more negative for a stronger covalent bond, and not a bond energy) and the bond order ICOBI come from our DFT code's own, still provisional projection, and compare only between bonds of the same elements. Bader's charges are left out where their basins are in doubt. Löwdin's depend on the projection, and show only trends.", "added_atoms": [{"atoms": "3 I, bonded to 2 Al", "height_over_those_Å": 2.48, "Bader_charge_e": -0.69, "Löwdin_charge_e": -0.04, "I–Al": {"length_Å": 2.867, "ICOHP_eV": -2.47, "ICOBI": 0.43}}], "lowest_and_highest_added_atom_over_the_starting_top_Å": [2.5, 2.52], "mean_distance_to_the_nearest_like_added_atom_Å": {"I": 5.49}, "the_surface's_atoms": [{"atoms": "6 Al, bonded to 1 I of the added atoms", "rise_Å": 0.04, "Bader_charge_e": [0.01, 0.33], "change_of_Löwdin_charge_e": 0.04, "back_bonds_an_atom": {"before": 9.0, "kept": 9.0}, "kept_back_bonds": {"to": "Al", "length_Å": [2.833, 2.852], "ICOHP_eV": [-1.97, -1.83], "ICOBI": [0.305, 0.271]}}], "broken_back_bonds_in_the_cell": 0}, "levels_eV": {"work_function_before_and_after": {"r²SCAN+rVV10": [4.19, 4.64], "RPBE": [4.02, 4.49], "rev-vdW-DF2": [4.24, 4.76]}, "its_change": {"r²SCAN+rVV10": 0.45, "RPBE": 0.47, "rev-vdW-DF2": 0.52}}, "other_structures": {"others_that_r²SCAN+rVV10_relaxed_to_within_0.01_to_0.2_eV_a_cell": 4, "some_with_other_sites_or_bonds (which needn't be the next lowest)": [{"r²SCAN+rVV10_energy_above_this_one_eV_a_cell": 0.09, "added_atoms": "3 I bonded to 1 Al. Broken bonds of the surface's own: 0."}, {"r²SCAN+rVV10_energy_above_this_one_eV_a_cell": 0.64, "added_atoms": "2 I bonded to 1 Al; 1 I bonded to 2 Al. Broken bonds of the surface's own: 10. New ones: 2."}]}, "structure": {"about": "Relaxed in r²SCAN+rVV10, in Cartesian Å, and without its 36 deepest atoms.", "cell": [[9.77, 0.0, 0.0], [-4.885, 8.461, 0.0], [0.0, 0.0, 29.0]], "added": ["I 5.23 2.18 13.82", "I 0.34 5.00 13.82", "I 5.14 7.96 13.80"], "others": ["Al 4.05 1.39 11.34", "Al -0.84 4.21 11.34", "Al 6.53 2.82 11.34", "Al 1.65 5.64 11.34", "Al 4.05 7.02 11.33", "Al 1.65 0.00 11.33", "Al 1.65 8.41 11.20", "Al 1.65 2.77 11.20", "Al 6.53 5.60 11.20", "Al 8.93 1.45 11.17", "Al -0.84 7.09 11.16", "Al 4.04 4.27 11.16", "Al 5.69 1.42 8.98", "Al 0.80 4.24 8.98", "Al 5.69 7.06 8.97", "Al 3.26 8.43 8.90", "Al 0.82 1.39 8.90", "Al -1.62 5.61 8.90", "Al 3.26 2.79 8.90", "Al 0.83 7.03 8.89", "Al 5.71 4.21 8.89", "Al -1.63 8.45 8.88", "Al 3.25 5.63 8.88", "Al 8.14 2.81 8.88"]}, "run_times": ["r²SCAN+rVV10 relaxation of the starting surface in our DFT code, with other functionals' single points (60 atoms): 284 s on 16 vCPUs (AMD EPYC).", "r²SCAN+rVV10 relaxations of a gas in our DFT code, with other functionals' single points, 7 runs (1 to 4 atoms): 29 to 1,029 s each on 8 vCPUs (AMD EPYC, Intel Xeon).", "relaxations with the treatment undone, on the learned potential PET-MAD-S (1.6): 22 s on 32 vCPUs (AMD EPYC 9755).", "r²SCAN+rVV10 relaxations of the surfaces that products leave behind, in our DFT code, with other functionals' single points, 2 runs (59 to 62 atoms): 225 to 687 s each on 32 vCPUs (AMD EPYC, Intel Xeon).", "basin hopping on the learned potentials PET-MAD-XS and PET-MAD-S (1.6), 2 runs (63 atoms): 601 to 651 s each on 16 vCPUs (AMD EPYC, Intel Xeon).", "r²SCAN+rVV10 relaxations of a coverage's candidates in our DFT code, with other functionals' single points (63 atoms): 1,760 s on 32 vCPUs (AMD EPYC 9755).", "relaxations with a learned potential, and not DFT (63 atoms): 1 s on one shared H100."]}